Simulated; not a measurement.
{"material": "amorphous Y₃₆Zr₃₅La₂₉ oxynitride with 31% N", "family": "amorphous high-κ oxides", "design": {"base": "Y", "second": "La", "second_percent": 29, "third": "Zr", "third_percent": 35, "fourth": null, "fourth_percent": 0, "nitrogen": 31}, "nominal_atomic_percent": {"La": 11.84, "N": 18.35, "O": 40.84, "Y": 14.69, "Zr": 14.28}, "method": "The learned potential PET-MAD-S 1.6 cooled 6 melts of about 99 atoms (starting temperature 4100 to 4500 K) at 90 to 280 K/ps, with its pressure corrected to DFT's, to 45% of their starting temperature, and then to 300 K in a few ps. r²SCAN+rVV10 then relaxed each glass's atoms and volume at 0 K. Springs kept the hot anions from pairing. So fast a quench leaves more disorder than a real glass has, and the composition may really crystallise or unmix. VASP then calculated the cells in r²SCAN+rVV10 at one k-point, without spin. A cell counts as relaxed if no force is over 0.15 eV/Å. A learned potential proposes how the ions follow a strain or a field, and directions in which it slides are pinned. That can leave one cell's modulus a fifth too high. The moduli are Voigt's averages, an upper bound. Neighbours are counted within 1.32 times the cation's usual distance to its three nearest anions, and their means are over the cations. The mean bond length averages each kind of bond's median. The formation energy is from the elements' crystals and molecules, whose runs had their own cutoff and k-meshes, with no correction. The electrons' responses are plain r²SCAN's. The spectrum is of independent electrons on a finer mesh, with the empty bands raised by HSE06's shift. Tauc's line is fitted where α is 30,000 to 200,000 per cm, and no gap is given where it ends well below the cells' lowest transitions. The index is at 633 nm, from ε∞ in a finite field, with that spectrum's dispersion.", "check_against_measurements": {"summary": "Against measurements on dense films and bulk glasses of oxides and oxynitrides, this method's mean error, and its root-mean-square error in a change, were: density 1% low and 5% (45 cases); Young's modulus 18% low and 21% (29 cases); index 1% high and 3% (34 cases); dielectric constant κ 3% low and 37% (76 cases); Tauc gap 13% low and 23% (31 cases, and 1 with no value). Over amorphous materials of all sorts, they were 1% high and 2% for 50 bond lengths, and 1% high and 13% for 53 coordination numbers. No formation energy or thermal conductivity was compared.", "properties": {"density": {"bar": "met", "least_change_taken_as_resolved": "12%"}, "Young's modulus": {"bar": "missed, with an error in a change of 21% (23% among films), against a bar of 11% and 64% for predicting no change", "least_change_taken_as_resolved": "26%"}, "refractive index": {"bar": "missed, with an error in a change of 4.1% among films, against a bar of 3.5% and 19% for predicting no change", "least_change_taken_as_resolved": "7%"}, "dielectric constant κ": {"bar": "missed, with an error in a change of 37% (45% among films), against a bar of 15% and 90% for predicting no change", "least_change_taken_as_resolved": "57%"}, "Tauc gap": {"bar": "missed, with an error in a change of 23%, against a bar of 9% and 39% for predicting no change", "least_change_taken_as_resolved": "26%"}, "mean bond length": {"bar": "missed, with an error in a change of 2.7% among films, against a bar of 2% and 22% for predicting no change", "least_change_taken_as_resolved": "4%"}, "mean coordination number": {"bar": "missed, with an error in a change of 13% (15% among films), against a bar of 10% and 69% for predicting no change", "least_change_taken_as_resolved": "17%"}}}, "known_limit": "In the comparison with measurements, five of nine films with much La or Zr had a calculated κ of 1.6 to 1.8 times the measured one, though two of LaLuO₃ had a third too little. So a rise in κ that comes from adding either may not be real.", "density_g_per_cm3": {"mean": 5.566, "standard_error": 0.026, "cells": 6}, "youngs_modulus_gpa": {"mean": 100.955, "standard_error": 2.444, "cells": 6}, "refractive_index": {"mean": 2.299, "standard_error": 0.008, "cells": 4}, "static_dielectric_constant": {"mean": 23.711, "standard_error": 0.881, "cells": 4}, "tauc_gap_ev": {"mean": 3.415, "standard_error": 0.064, "cells": 4}, "mean_coordination": {"mean": 5.868, "standard_error": 0.028, "cells": 6}, "mean_bond_length_angstrom": {"mean": 2.305, "standard_error": 0.002, "cells": 6}, "formation_energy_ev_per_atom": {"mean": -3.045, "standard_error": 0.007, "cells": 6}, "reuss_lower_bound_on_youngs_modulus_gpa": 90.613, "neighbours": {"La": {"N": {"number": 1.514, "median_distance_angstrom": 2.529}, "O": {"number": 4.8, "median_distance_angstrom": 2.468}}, "N": {"La": {"number": 0.972, "median_distance_angstrom": 2.529}, "Y": {"number": 1.385, "median_distance_angstrom": 2.357}, "Zr": {"number": 1.927, "median_distance_angstrom": 2.119}}, "O": {"La": {"number": 1.388, "median_distance_angstrom": 2.468}, "Y": {"number": 1.517, "median_distance_angstrom": 2.295}, "Zr": {"number": 1.033, "median_distance_angstrom": 2.129}}, "Y": {"N": {"number": 1.736, "median_distance_angstrom": 2.357}, "O": {"number": 4.218, "median_distance_angstrom": 2.295}}, "Zr": {"N": {"number": 2.471, "median_distance_angstrom": 2.119}, "O": {"number": 2.941, "median_distance_angstrom": 2.129}}}, "spectrum": {"note": "Near and below the gap it includes the defect states that so fast a quench leaves.", "photon_energy_ev": [2.4, 2.9, 3.4, 3.9, 4.4, 4.9, 5.4, 5.9, 6.4], "epsilon_2": [0.0, 0.0, 0.01, 0.496, 1.906, 2.978, 3.896, 4.506, 4.797]}, "notes_on_the_results": {"remarks": ["1 of the 6 melts showed Bragg peaks at first, and ended amorphous only when cooled again, faster.", "HSE06's highest filled and lowest empty levels at Γ, which may be a defect's, lie 3.54, 3.46, 3.47, 3.49 eV apart in the cells. It puts the six levels on each side of the gap 0.82 eV further apart, on average, than r²SCAN does.", "Tauc's line is fitted to the cells' mean r²SCAN spectrum of independent electrons, raised by that much, where α is 30,000 to 200,000 cm⁻¹. α first reaches 10,000 cm⁻¹ at 3.65 eV and 100,000 cm⁻¹ at 4.20 eV.", "The cells' own indices are 2.297, 2.278, 2.303, 2.317, and those cells' mean density is 5.551 g/cm³."]}, "run_times": ["melt and quench on the learned potential PET-MAD-S 1.6 (with VASP's single points, to correct its pressure), 6 runs (98 to 103 atoms): 6,789 to 10,087 s each on 4 vCPUs (AMD EPYC).", "r²SCAN+rVV10 relaxation in VASP, 6 runs (98 to 103 atoms): 425 to 2,012 s each on 16 vCPUs (AMD EPYC, Intel Xeon).", "r²SCAN response to a field in VASP, 4 runs (98 to 103 atoms): 2,268 to 4,625 s each on 16 vCPUs (AMD EPYC, Intel Xeon).", "r²SCAN+rVV10 force constants in VASP, 4 runs (98 to 103 atoms): 755 to 1,581 s each on 16 vCPUs (AMD EPYC).", "r²SCAN+rVV10 elastic constants in VASP, 6 runs (98 to 103 atoms): 744 to 1,985 s each on 16 vCPUs (AMD EPYC).", "HSE06 levels in VASP, 4 runs (98 to 103 atoms): 313 to 566 s each on 16 vCPUs (AMD EPYC, Intel Xeon).", "r²SCAN optical spectrum in VASP, 4 runs (98 to 103 atoms): 495 to 1,508 s each on 16 vCPUs (AMD EPYC, Intel Xeon)."]}